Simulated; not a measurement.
{"series": "Loss of Et from NbEtZ4 as a radical, in the gas", "what_changes": "the ligand Z, which stays", "about": "These values are gathered from the members' own records, and the series may have further members that aren't given here. A pair of members is compared in the methods that have both. The methods disagree on it if two put it in opposite orders, each by more than any stated margin, and it's otherwise too close to tell if one is within that margin. Signs are counted likewise. A percentage is null where the mean size is within the margin. Agreement between methods doesn't show that they're right.", "quantities": [{"quantity": "the reaction's enthalpy at 298 K, in kJ/mol", "methods_and_checks": ["Single points, in Gaussian bases, on PBE0-D3(BJ) structures, with shared vibrational and spin–orbit terms. CCSD(T) is in a triple-zeta basis, with MP2's correction to quadruple zeta. A member may never have been made. The check that follows covers only the members that are marked as within it. On 30 measured transition metals' bond enthalpies (nearly all to F, Cl or methyl, and none of them to Zr or Hf), ωB97M-V is off by a mean of 18 kJ/mol (4.8%), and passes the marks that were set beforehand."], "members": [{"member": "NbEt5 (Z = Et)", "ωB97M-V": 179.9, "PBE0-D3(BJ)": 172.7, "r²SCAN-D4": 171.4, "ωB97M(2)": 196.4, "CCSD(T)": 196.4}, {"member": "NbEtF4 (Z = F)", "ωB97M-V": 212.9, "PBE0-D3(BJ)": 210.5, "r²SCAN-D4": 215.0, "ωB97M(2)": 221.9, "CCSD(T)": 223.5}, {"member": "NbEtCl4 (Z = Cl)", "ωB97M-V": 145.4, "PBE0-D3(BJ)": 148.5, "r²SCAN-D4": 149.5, "ωB97M(2)": 161.1, "CCSD(T)": 161.8}], "agreement": {"margin": 4.0, "all methods": {"on_each_member's_sign": {"agree": 3, "disagree": 0}, "on_each_pair's_order": {"agree": 3, "disagree": 0}}, "PBE0-D3(BJ) against ωB97M-V": {"on_each_member's_sign": {"agree": 3, "disagree": 0}, "on_each_pair's_order": {"agree": 3, "disagree": 0}, "mean_difference": -2.17, "mean_absolute_difference_as_percent_of_the_mean_size": 2.4, "mean_absolute_difference_in_changes_between_members_as_percent_of_their_mean_size": 15.3}, "r²SCAN-D4 against ωB97M-V": {"on_each_member's_sign": {"agree": 3, "disagree": 0}, "on_each_pair's_order": {"agree": 3, "disagree": 0}, "mean_difference": -0.767, "mean_absolute_difference_as_percent_of_the_mean_size": 2.7, "mean_absolute_difference_in_changes_between_members_as_percent_of_their_mean_size": 18.7}, "ωB97M(2) against ωB97M-V": {"on_each_member's_sign": {"agree": 3, "disagree": 0}, "on_each_pair's_order": {"agree": 3, "disagree": 0}, "mean_difference": 13.7, "mean_absolute_difference_as_percent_of_the_mean_size": 7.7, "mean_absolute_difference_in_changes_between_members_as_percent_of_their_mean_size": 11.1}, "CCSD(T) against ωB97M-V": {"on_each_member's_sign": {"agree": 3, "disagree": 0}, "on_each_pair's_order": {"agree": 3, "disagree": 0}, "mean_difference": 14.5, "mean_absolute_difference_as_percent_of_the_mean_size": 8.1, "mean_absolute_difference_in_changes_between_members_as_percent_of_their_mean_size": 8.7}}}, {"quantity": "the length of the bond that breaks, in Å", "methods_and_checks": ["Relaxed in PBE0-D3(BJ), in the DFT code. On 33 measured gas-phase bond lengths, PBE0-D3(BJ) is off by a mean of 0.009 Å (0.5%), and passes the marks that were set beforehand."], "members": [{"member": "NbEt5 (Z = Et)", "PBE0-D3(BJ)": 2.191}, {"member": "NbEtF4 (Z = F)", "PBE0-D3(BJ)": 2.13}, {"member": "NbEtCl4 (Z = Cl)", "PBE0-D3(BJ)": 2.154}]}]}